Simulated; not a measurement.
{"formula": "LiZnFeF6", "space_group": "P321", "property": "Bader charges", "method": {"name": "r²SCAN+U (U = 2.5 eV on Fe), with Bader's analysis of the density", "program": "our DFT code", "known_error": "In our tests on over 100 crystals, our DFT code's and VASP's mean charges of an element differed by 0.01 e in the median, and by about 0.3 e at most, in perchlorates, where our DFT code's match a calculation with all the electrons."}, "notes": ["A Bader charge is not an oxidation state: in a salt it's usually smaller, and in an alloy it also counts how the atoms share the space.", "Our own script averages the atoms' charges, and gives any maximum of the density on a bond between two like atoms of a non-metal or metalloid to those atoms.", "The remaining notes are on the crystal's structure and ground state.", "In our tests on five chlorides and bromides, the gap in r²SCAN with a U was up to 1.5 eV too narrow. We have tested no fluoride, whose gap may be several eV too narrow.", "r²SCAN+U can choose the wrong magnetic order, or give one to a crystal that really has none."], "values": {"mean_charges_e": {"Li": 0.92, "Zn": 1.55, "Fe": 2.15, "F": -0.77}, "mean_basin_volumes_Å3": {"Li": 2.8, "Zn": 8.6, "Fe": 7.2, "F": 12.9}}, "structure": {"cell": {"a": 8.56, "c": 4.53}, "sites": [["Li", "1a", 0, 0, 0], ["Li", "2d", "1/3", "2/3", 0.4958], ["Zn", "3e", 0.6473, 0, 0], ["Fe", "3f", 0.3146, 0, 0.5], ["F", "6g", 0.1076, 0.5377, 0.2636], ["F", "6g", 0.1095, 0.8858, 0.2392], ["F", "6g", 0.2188, 0.7798, 0.7306]], "relaxed_in": "r²SCAN+U (U = 2.5 eV on Fe)", "starting_structure": "a guess, made by putting other elements into another crystal's structure, and relaxing or resizing it with learned potentials"}, "ground_state": {"method": "r²SCAN+U", "program": "our DFT code", "energy_above_hull_meV_per_atom": 0, "magnetic_order": "antiferromagnetic"}, "run_times": {"this_property": ["Our DFT code, r²SCAN+U single point with Bader charges (54 atoms, 100 k-points, spin-polarised): 3.2 min on 16 vCPUs (Intel Xeon)."]}}